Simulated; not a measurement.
{"material": "amorphous Al₀.₅Ti₀.₅O₁.₂₇N₀.₃₂ on GaN", "family": "amorphous insulators on GaN and silicon carbide", "design": {"channel": "GaN", "host": "Ti", "guest": "Al", "share": 0.5, "nitrogen": 0.2}, "what": "one cell of amorphous Al₀.₅Ti₀.₅O₁.₂₇N₀.₃₂", "formula": "Al22Ti22N14O56", "method": "Quenched from the melt with the learned potential PET-MAD, which also gave the vibrations, and relaxed with its cell in r²SCAN (our DFT code). The gap with vibrations is from one snapshot, so its difference from the gap at rest is noisy. A gap is at Γ. It passes over one filled level for every 20 anions, and up to as many empty ones that are spread over fewer than ten atoms. The optical permittivity is from r²SCAN in VASP.", "check_against_measurements": {"summary": "Barriers for holes were compared with 18 photoemission values from three groups, mostly of simple oxides on GaN. A change of insulator within one group's values was 0.63 eV off, against 1.03 eV for predicting no change, but among the metal oxides alone it was hardly better than predicting no change. Barriers for electrons failed the same check (1.6 eV off, no better than no change), and oxynitrides, the interface's own dipole and the other properties are unchecked.", "properties": {"barrier for holes": {"bar": "missed, with an error in a change of 0.63 eV, where 0.5 was allowed and predicting no change gives 1.03", "least_change_taken_as_resolved": "0.65 eV"}}, "failed": {"barrier for electrons": "an error in a change of 1.63 eV, against a bar of 0.50 and 1.60 for predicting no change"}}, "known_limit": "Against 12 measured cases on GaN and SiC, ten of this method's conduction edges were within about 0.8 eV, as often high as low. MgO's was about 3 eV too low, and that of an oxide of Al and Ti 1.5 eV too high. So a change in the barrier for electrons between insulators was no better than predicting none.", "caveats": ["By our own rule, a cell is partly crystallised if its cations' strongest Bragg peak is over half a perfect crystal's. Glassy ones have 0.15 to 0.4 of it, and some lie between.", "The hybrid's gaps of these glasses can miss those of real films by about 2 eV either way. Silica's is 9.9 eV against a measured 8.9 (Afanas'ev and Stesmans, 2000), and MgO's barriers on GaN are 2.3 eV for holes and 0.1 for electrons, against a measured 1.2 and 2.8 (Supardan and colleagues, 2019)."], "quench_ps": 13.8, "partly_crystallised": false, "density_g_cm3": 3.3, "optical_permittivity_zz": 4.441, "gap_ev": {"r2scan": 2.713, "hse06": 3.715, "dielectric_dependent_pbe0": 4.259, "dielectric_dependent_pbe0_with_vibrations": 4.188}, "cations": {"Al": {"anions_around": 4.455, "median_bond_angstrom": 1.808}, "Ti": {"anions_around": 5.273, "median_bond_angstrom": 1.945}}, "largest_force_left_ev_angstrom": 0.02, "structure_from_learned_potential": {"lattice_angstrom": [[11.141, 0.0, 0.0], [0.0, 11.141, 0.0], [0.0, 0.0, 11.141]], "sites_fractional": [["Al", 0.1137, 0.625, 0.5976], ["O", 0.7004, 0.895, 0.9717], ["O", 0.2259, 0.5504, 0.0667], ["O", 0.3155, 0.5484, 0.3105], ["O", 0.2066, 0.3497, 0.4546], ["O", 0.205, 0.1189, 0.7714], ["Al", 0.5308, 0.348, 0.595], ["Al", 0.6552, 0.9967, 0.3476], ["O", 0.2582, 0.5547, 0.5899], ["Ti", 0.0244, 0.8448, 0.4559], ["N", 0.8288, 0.5829, 0.751], ["O", 0.2896, 0.9382, 0.3586], ["Ti", 0.0283, 0.2752, 0.2623], ["Ti", 0.7835, 0.2498, 0.4288], ["O", 0.3155, 0.1421, 0.4765], ["O", 0.6809, 0.885, 0.4666], ["O", 0.0101, 0.497, 0.5591], ["Ti", 0.6575, 0.6002, 0.7285], ["O", 0.0386, 0.9407, 0.7983], ["O", 0.0865, 0.6875, 0.7457], ["Ti", 0.1244, 0.0185, 0.6754], ["Al", 0.0151, 0.0115, 0.1889], ["N", 0.7395, 0.0725, 0.731], ["O", 0.3337, 0.2004, 0.9958], ["Al", 0.5864, 0.5005, 0.0948], ["Al", 0.799, 0.4025, 0.2084], ["O", 0.7329, 0.7474, 0.1851], ["N", 0.5476, 0.6635, 0.3827], ["O", 0.0858, 0.1505, 0.5525], ["O", 0.279, 0.9078, 0.6842], ["O", 0.1315, 0.7934, 0.9827], ["O", 0.8748, 0.2706, 0.6312], ["O", 0.9502, 0.714, 0.5746], ["O", 0.3912, 0.3317, 0.6782], ["Ti", 0.8653, 0.5731, 0.5895], ["Ti", 0.4206, 0.8328, 0.7547], ["O", 0.6692, 0.354, 0.4934], ["O", 0.9231, 0.1387, 0.1907], ["O", 0.1618, 0.7406, 0.491], ["Al", 0.3695, 0.8974, 0.2328], ["Al", 0.7394, 0.1485, 0.1437], ["O", 0.9934, 0.594, 0.167], ["Ti", 0.6657, 0.8975, 0.8173], ["O", 0.7514, 0.4911, 0.0812], ["N", 0.4989, 0.631, 0.1203], ["N", 0.9493, 0.9392, 0.5913], ["Ti", 0.0183, 0.3065, 0.5607], ["Al", 0.6099, 0.3815, 0.8589], ["O", 0.0392, 0.9537, 0.333], ["O", 0.59, 0.434, 0.2496], ["Al", 0.832, 0.2088, 0.7762], ["Al", 0.543, 0.805, 0.477], ["Ti", 0.7878, 0.9792, 0.5868], ["Ti", 0.9416, 0.81, 0.7215], ["O", 0.1157, 0.3112, 0.9913], ["Al", 0.4852, 0.2341, 0.9972], ["N", 0.0818, 0.056, 0.0305], ["O", 0.5583, 0.2256, 0.8522], ["Ti", 0.3038, 0.8634, 0.522], ["Al", 0.5492, 0.2596, 0.2578], ["Al", 0.5751, 0.1157, 0.7404], ["O", 0.5239, 0.8756, 0.2702], ["Al", 0.3419, 0.6101, 0.1616], ["O", 0.7762, 0.3476, 0.8534], ["O", 0.1545, 0.9533, 0.5215], ["O", 0.7755, 0.8377, 0.697], ["O", 0.5766, 0.182, 0.1146], ["N", 0.7307, 0.2607, 0.2686], ["O", 0.7015, 0.5887, 0.5573], ["N", 0.1297, 0.3522, 0.7029], ["N", 0.9443, 0.3053, 0.4023], ["O", 0.5271, 0.3893, 0.997], ["N", 0.9419, 0.3509, 0.1313], ["O", 0.6598, 0.5441, 0.8928], ["O", 0.3963, 0.2951, 0.263], ["O", 0.5906, 0.4405, 0.7129], ["Ti", 0.1852, 0.0831, 0.4094], ["N", 0.1559, 0.1453, 0.249], ["Ti", 0.8694, 0.6535, 0.247], ["Ti", 0.2638, 0.3869, 0.6062], ["Ti", 0.6158, 0.5075, 0.4039], ["O", 0.9265, 0.7813, 0.8924], ["O", 0.1507, 0.3914, 0.2276], ["Ti", 0.3833, 0.5961, 0.4645], ["Ti", 0.2287, 0.1195, 0.0913], ["O", 0.7263, 0.9997, 0.2054], ["O", 0.9902, 0.537, 0.9408], ["O", 0.5474, 0.118, 0.3532], ["O", 0.9296, 0.8995, 0.1016], ["O", 0.8055, 0.1623, 0.9984], ["O", 0.9762, 0.1984, 0.8438], ["O", 0.7982, 0.5224, 0.3229], ["Al", 0.2795, 0.8281, 0.0227], ["Al", 0.4636, 0.1015, 0.4855], ["O", 0.4635, 0.9465, 0.512], ["N", 0.4141, 0.7395, 0.5698], ["Ti", 0.1365, 0.2544, 0.8328], ["N", 0.467, 0.4592, 0.4848], ["Al", 0.0523, 0.6782, 0.8999], ["O", 0.5791, 0.7439, 0.7676], ["Al", 0.5747, 0.7251, 0.2267], ["Al", 0.2848, 0.386, 0.3185], ["Ti", 0.0868, 0.4696, 0.0899], ["Al", 0.0184, 0.9088, 0.9606], ["N", 0.5168, 0.9678, 0.7838], ["O", 0.3152, 0.9721, 0.0989], ["O", 0.3612, 0.7934, 0.896], ["O", 0.9266, 0.7521, 0.3548], ["Al", 0.7725, 0.8822, 0.1087], ["O", 0.5406, 0.1806, 0.5995], ["O", 0.7674, 0.0834, 0.4493], ["Ti", 0.9618, 0.2057, 0.0254], ["Ti", 0.8237, 0.4977, 0.9113], ["O", 0.3059, 0.7657, 0.1674]]}, "structure_after_r2scan": {"lattice_angstrom": [[11.23, -0.203, 0.26], [-0.203, 11.375, -0.269], [0.26, -0.269, 10.805]], "sites_fractional": [["Al", 0.1139, 0.6358, 0.5872], ["O", 0.6889, 0.8764, 0.9946], ["O", 0.2356, 0.5536, 0.0556], ["O", 0.3281, 0.5383, 0.3029], ["O", 0.1981, 0.3585, 0.4276], ["O", 0.2, 0.1308, 0.7479], ["Al", 0.5175, 0.3427, 0.6106], ["Al", 0.6676, 0.0256, 0.365], ["O", 0.2511, 0.5643, 0.5716], ["Ti", 0.019, 0.8561, 0.4599], ["N", 0.8288, 0.5736, 0.765], ["O", 0.275, 0.9433, 0.3638], ["Ti", 0.0401, 0.2667, 0.2363], ["Ti", 0.7854, 0.2646, 0.4296], ["O", 0.3083, 0.1638, 0.4742], ["O", 0.6644, 0.9085, 0.4705], ["O", 0.0129, 0.514, 0.5474], ["Ti", 0.6551, 0.5752, 0.7521], ["O", 0.0291, 0.9457, 0.799], ["O", 0.0777, 0.6952, 0.7366], ["Ti", 0.0657, 0.0678, 0.6846], ["Al", 0.0135, 0.0179, 0.1949], ["N", 0.7365, 0.1078, 0.7049], ["O", 0.3373, 0.1885, 0.0037], ["Al", 0.6022, 0.4948, 0.104], ["Al", 0.8516, 0.4082, 0.2178], ["O", 0.7375, 0.745, 0.2006], ["N", 0.5573, 0.6584, 0.3959], ["O", 0.0617, 0.1683, 0.5286], ["O", 0.2875, 0.9031, 0.7059], ["O", 0.1245, 0.7924, 0.9826], ["O", 0.8744, 0.3125, 0.6043], ["O", 0.9252, 0.7221, 0.5761], ["O", 0.3636, 0.3401, 0.7018], ["Ti", 0.8626, 0.5719, 0.5955], ["Ti", 0.4125, 0.8217, 0.7465], ["O", 0.6486, 0.3465, 0.4938], ["O", 0.924, 0.1388, 0.1895], ["O", 0.1519, 0.7589, 0.4946], ["Al", 0.3583, 0.8846, 0.2394], ["Al", 0.7509, 0.1463, 0.1464], ["O", 0.9756, 0.5434, 0.1932], ["Ti", 0.6444, 0.8549, 0.8399], ["O", 0.7696, 0.4877, 0.1009], ["N", 0.5108, 0.621, 0.1212], ["N", 0.9339, 0.9487, 0.5919], ["Ti", 0.0288, 0.333, 0.5274], ["Al", 0.6188, 0.3581, 0.8767], ["O", 0.0338, 0.9651, 0.343], ["O", 0.5885, 0.4344, 0.2641], ["Al", 0.8384, 0.2316, 0.7417], ["Al", 0.5252, 0.8252, 0.4613], ["Ti", 0.7734, 0.9868, 0.5957], ["Ti", 0.9305, 0.8208, 0.7244], ["O", 0.1497, 0.3439, 0.9326], ["Al", 0.4876, 0.2238, 0.0234], ["N", 0.0838, 0.0564, 0.0206], ["O", 0.5568, 0.2094, 0.8689], ["Ti", 0.2877, 0.8756, 0.5386], ["Al", 0.5626, 0.2652, 0.2663], ["Al", 0.5738, 0.1055, 0.7453], ["O", 0.5027, 0.851, 0.2885], ["Al", 0.352, 0.6049, 0.1537], ["O", 0.7835, 0.3391, 0.8592], ["O", 0.1485, 0.9761, 0.5518], ["O", 0.7682, 0.8568, 0.7208], ["O", 0.5897, 0.1729, 0.1238], ["N", 0.7435, 0.2746, 0.2649], ["O", 0.6974, 0.5718, 0.5793], ["N", 0.14, 0.3587, 0.6695], ["N", 0.9475, 0.3333, 0.3672], ["O", 0.5361, 0.374, 0.0202], ["N", 0.9624, 0.3286, 0.0926], ["O", 0.6662, 0.5242, 0.9197], ["O", 0.408, 0.2881, 0.2504], ["O", 0.5869, 0.418, 0.7355], ["Ti", 0.1794, 0.086, 0.415], ["N", 0.1551, 0.1351, 0.2459], ["Ti", 0.8682, 0.6441, 0.2565], ["Ti", 0.2739, 0.404, 0.5732], ["Ti", 0.6218, 0.5053, 0.4159], ["O", 0.9211, 0.7825, 0.8965], ["O", 0.1716, 0.3717, 0.1878], ["Ti", 0.3956, 0.5989, 0.4607], ["Ti", 0.2335, 0.0949, 0.0872], ["O", 0.7255, 0.0027, 0.2146], ["O", 0.9945, 0.5447, 0.9453], ["O", 0.5527, 0.1304, 0.3668], ["O", 0.9298, 0.9029, 0.1098], ["O", 0.8135, 0.1315, 0.9921], ["O", 0.9705, 0.1811, 0.8002], ["O", 0.7945, 0.5273, 0.3517], ["Al", 0.2729, 0.8071, 0.023], ["Al", 0.4478, 0.1096, 0.4912], ["O", 0.443, 0.9597, 0.5129], ["N", 0.4032, 0.7514, 0.5634], ["Ti", 0.2227, 0.2873, 0.7873], ["N", 0.4548, 0.4597, 0.5091], ["Al", 0.0426, 0.6828, 0.8927], ["O", 0.5737, 0.7122, 0.7813], ["Al", 0.5789, 0.7163, 0.2338], ["Al", 0.292, 0.3805, 0.2899], ["Ti", 0.1071, 0.4535, 0.0559], ["Al", 0.0176, 0.9066, 0.962], ["N", 0.5314, 0.9489, 0.778], ["O", 0.3122, 0.9522, 0.0998], ["O", 0.3607, 0.7703, 0.894], ["O", 0.9425, 0.753, 0.3457], ["Al", 0.774, 0.8778, 0.1238], ["O", 0.5131, 0.182, 0.6205], ["O", 0.7799, 0.1035, 0.451], ["Ti", 0.9631, 0.1837, 0.9882], ["Ti", 0.8323, 0.4894, 0.9245], ["O", 0.3028, 0.7519, 0.1693]]}, "run_times": ["r²SCAN and HSE06 on the channel's crystal in our DFT code (4 atoms): 11 s on 16 vCPUs (Intel Xeon).", "melt, quench and vibrations of the glass with PET-MAD, 6 runs (114 atoms): 3,258 to 14,313 s each on 4 vCPUs (AMD EPYC).", "r²SCAN relaxation of the glass in our DFT code, 6 runs (114 atoms): 210 to 437 s each on 16 vCPUs (AMD EPYC, Intel Xeon).", "levels of the glass in our DFT code, once with HSE06 and twice with dielectric-dependent PBE0, 6 runs (114 atoms): 281 to 452 s each on 16 vCPUs (AMD EPYC, Intel Xeon).", "melt and quench of the insulator on the channel with PET-MAD, 10 runs (295 atoms): 728 to 14,176 s each on 16 vCPUs (AMD EPYC, Intel Xeon).", "r²SCAN relaxation of the stack in our DFT code, 10 runs (385 atoms): 306 to 834 s each on 16 vCPUs (AMD EPYC, Intel Xeon)."]}